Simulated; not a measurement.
{"formula": "Zn2FeCr3O8", "space_group": "R-3m", "property": "Bader charges", "method": {"name": "r²SCAN+U (U = 2.5 eV on Fe and 1 eV on Cr), with Bader's analysis of the density", "program": "our DFT code", "known_error": "In our tests on over 100 crystals, our DFT code's and VASP's mean charges of an element differed by 0.01 e in the median, and by about 0.3 e at most, in perchlorates, where our DFT code's match a calculation with all the electrons."}, "notes": ["A Bader charge is not an oxidation state: in a salt it's usually smaller, and in an alloy it also counts how the atoms share the space.", "Our own script averages the atoms' charges, and gives any maximum of the density on a bond between two like atoms of a non-metal or metalloid to those atoms.", "The remaining notes are on the crystal's structure and ground state.", "In our tests on oxides, the gap in r²SCAN with a U missed measured ones by 0.5 eV on average, and was about as often too wide as too narrow.", "r²SCAN+U can choose the wrong magnetic order, or give one to a crystal that really has none."], "caution": "The crystal's structure or ground state is in some doubt; see the notes after the results.", "values": {"mean_charges_e": {"Zn": 1.35, "Fe": 1.91, "Cr": 1.86, "O": -1.27}, "mean_basin_volumes_Å3": {"Zn": 10.7, "Fe": 7.4, "Cr": 7.6, "O": 11.8}}, "structure": {"cell": {"a": 5.903, "c": 14.512}, "sites": [["Zn", "6c", 0, 0, 0.3755], ["Fe", "3a", 0, 0, 0], ["Cr", "9d", 0.5, 0, 0.5], ["O", "6c", 0, 0, 0.239], ["O", "18h", 0.1529, 0.8471, 0.0883]], "relaxed_in": "r²SCAN+U (U = 2.5 eV on Fe and 1 eV on Cr)", "starting_structure": "a calculated one from the Materials Project"}, "ground_state": {"method": "r²SCAN+U", "program": "our DFT code", "energy_above_hull_meV_per_atom": 1, "magnetic_order": "antiferromagnetic"}, "notes_on_the_results": {"notes": ["The remaining notes are on the crystal's structure and ground state.", "In its magnetic order, a distortion strains the crystal by up to 0.2% and shifts atoms by up to 0.01 Å, which is averaged out in the structure that is given."]}, "run_times": {"this_property": ["Our DFT code, r²SCAN+U single point with Bader charges (28 atoms, 150 k-points, spin-polarised): 2.2 min on 16 vCPUs (AMD EPYC)."]}}